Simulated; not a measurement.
{"formula": "V6Mo3Ru", "space_group": "P2_1/m", "property": "plasma frequency and Fermi velocity", "method": {"name": "r²SCAN", "program": "The DFT code and BoltzTraP2 26.3.1", "known_error": "In our tests on 28 metals, its plasma frequencies missed the measured ones by 13% in the median and were mostly too high, most of all in the magnets Fe and FeSn, at 1.7 and 2.6 times the measured."}, "notes": ["BoltzTraP2 interpolated the bands from 11868 irreducible k-points. The sums over the Fermi surface are at 300 K, without spin–orbit coupling. The plasma frequency is Drude's, unscreened. All electrons are taken to have one mean free path λ, which isn't calculated. Correlations that make electrons heavier are left out."], "values": {"plasma_frequency_eV": 5.1, "rms_fermi_velocity_1e5_m_per_s": 4.72, "resistivity_times_mean_free_path_1e-16_ohm_m2": 9.63, "lowest_plasma_frequency_eV": 4.83, "highest_plasma_frequency_eV": 5.39, "resistivity_times_mean_free_path_along_best_axis_1e-16_ohm_m2": 8.75, "resistivity_times_mean_free_path_along_worst_axis_1e-16_ohm_m2": 10.6}, "structure": {"cell": {"a": 7.412, "b": 4.287, "c": 9.069, "beta": 105.82}, "sites": [["V", "2e", 0.0493, 0.25, 0.3984], ["V", "2e", 0.1487, 0.25, 0.7037], ["V", "2e", 0.247, 0.25, 0.9998], ["V", "2e", 0.4501, 0.25, 0.6022], ["V", "2e", 0.6515, 0.25, 0.1972], ["V", "2e", 0.853, 0.25, 0.8012], ["Mo", "2e", 0.3478, 0.25, 0.2997], ["Mo", "2e", 0.5487, 0.25, 0.8987], ["Mo", "2e", 0.7555, 0.25, 0.4977], ["Ru", "2e", 0.9495, 0.25, 0.0995]], "relaxed_in": "r²SCAN", "starting_structure": "a calculated one from the Alexandria database"}, "ground_state": {"method": "r²SCAN", "program": "dft", "energy_above_hull_meV_per_atom": 14, "magnetic_order": "none"}, "notes_on_the_results": {"notes": ["The plasma frequency is 5.39 eV at 8° from a, 5.07 along b and 4.83 at 8° from the normal to the ab plane, with a root mean square of 5.10. On their own k-mesh, these sums have 0.62 states per eV and atom at the Fermi level.", "The resistivity times λ is 8.75 × 10⁻¹⁶ Ω m² at 8° from a, 9.76 along b and 10.6 at 8° from the normal to the ab plane, with a harmonic mean of 9.63."]}, "run_times": {"this_property": ["r²SCAN single point with band energies, 35 runs (20 atoms, 168 k-points): from 32 s (bands at 607 k-points) to 2.5 min (bands at 320 k-points) on 16 vCPUs, summing to 45 min.", "BoltzTraP2, band interpolation and Boltzmann transport, 4 runs (20 atoms, 14 bands): from 4 s (80 irreducible k-points) to 15 s (1,507 irreducible k-points) on 4 vCPUs (AMD EPYC), summing to 30 s.", "BoltzTraP2, band interpolation and Boltzmann transport, 2 runs (20 atoms, 14 bands): 57 s (4,247 irreducible k-points) and 9.2 min (11,868 irreducible k-points) on 32 vCPUs.", "Together these used 17 vCPU-hours."]}}